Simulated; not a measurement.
{"series": "O going under γ-TiAl(110)", "what_changes": "the coverage", "about": "These values are gathered from the members' own records, and the series may have further members that aren't given here. A pair of members is compared in the methods that have both. The methods disagree on it if two put it in opposite orders, each by more than any stated margin, and it's otherwise too close to tell if one is within that margin. Signs are counted likewise. A percentage is null where the mean size is within the margin. Agreement between methods doesn't show that they're right.", "quantities": [{"quantity": "the shallow state's energy over that on the face, in eV", "methods_and_checks": ["Plane-wave PAW DFT in VASP 6.6.1, with its usual datasets at 450 eV. rev-vdW-DF2 made the structures, from the proposals of the learned potential PET-MAD. RPBE, BEEF-vdW and r²SCAN+rVV10 are single points on those, with all lengths scaled to each one's own lattice. The face is an ideal one, in a small cell with no other defect, and energies are electronic unless they say otherwise. The shallow zone is the first 2 to 3 Å under the face, and the deep one the next as many. The values are for one atom going under, while any others stay on the face. Our check against measurements, mostly quoted ones, had only lone atoms in pure metals, with no halogen and only two on a lattice site. It added the interstitials' zero-point energies. For the deepest H's energy against the enthalpy of solution in the bulk, in 14 cases (H), rev-vdW-DF2 was off by a mean 0.11 eV (24% of their mean size), and by 21% in the changes between them, which met our mark. The first figure is 42% in RPBE, 52% in BEEF-vdW and 23% in r²SCAN+rVV10. For the face's state against the deepest, beside the enthalpy of segregation, in 15 cases (C, S, Si and H), rev-vdW-DF2 was off by a mean 0.29 eV (23% of their mean size), and by 56% in the changes between them, which missed our mark. The first figure is 25% in RPBE, 25% in BEEF-vdW and 30% in r²SCAN+rVV10. Those on a lattice site were off by 0.70 eV (50%) and 0.75 eV (79%), against measurements that we had marked beforehand as weak. For the barriers against measured ones, most of which are of diffusion in the bulk and were set beside the inner hop's, in 15 cases (C, H, N and O), rev-vdW-DF2 was off by a mean 0.24 eV (18% of their mean size), and by 34% in the changes between them, which missed our mark. The first figure is 17% in RPBE, 19% in BEEF-vdW and 19% in r²SCAN+rVV10."], "members": [{"member": "1.5 on each nm²", "rev-vdW-DF2": 0.58, "RPBE": 0.72, "BEEF-vdW": 0.76, "r²SCAN+rVV10": 0.65}, {"member": "4.4 on each nm²", "note": "The shallow and deep states lie at nearly one depth, on either side of the zones' boundary.", "rev-vdW-DF2": 0.5, "RPBE": 0.77, "BEEF-vdW": 0.79, "r²SCAN+rVV10": 0.65}, {"member": "10.2 on each nm²", "note": "The shallow state isn't the lowest that was found. A structure with a further guest on another site lies 0.21 eV lower, in rev-vdW-DF2 on the structures' mesh, and such structures weren't sought for themselves. The top before the shallow state has a minimum on its inner side that lies 0.17 eV under that side's state, so the barrier from there is that much higher.", "rev-vdW-DF2": 0.3, "RPBE": 0.29, "BEEF-vdW": 0.24, "r²SCAN+rVV10": 0.32}], "agreement": {"margin": 0.05, "all methods": {"on_each_member's_sign": {"agree": 3, "disagree": 0}, "on_each_pair's_order": {"agree": 2, "disagree": 0, "too_close_to_tell": 1}}, "RPBE against rev-vdW-DF2": {"on_each_member's_sign": {"agree": 3, "disagree": 0}, "on_each_pair's_order": {"agree": 2, "disagree": 0, "too_close_to_tell": 1}, "mean_difference": 0.133, "mean_absolute_difference_as_percent_of_the_mean_size": 30.4, "mean_absolute_difference_in_changes_between_members_as_percent_of_their_mean_size": 100.0}, "BEEF-vdW against rev-vdW-DF2": {"on_each_member's_sign": {"agree": 3, "disagree": 0}, "on_each_pair's_order": {"agree": 2, "disagree": 0, "too_close_to_tell": 1}, "mean_difference": 0.137, "mean_absolute_difference_as_percent_of_the_mean_size": 38.4, "mean_absolute_difference_in_changes_between_members_as_percent_of_their_mean_size": 125.0}, "r²SCAN+rVV10 against rev-vdW-DF2": {"on_each_member's_sign": {"agree": 3, "disagree": 0}, "on_each_pair's_order": {"agree": 2, "disagree": 0, "too_close_to_tell": 1}, "mean_difference": 0.08, "mean_absolute_difference_as_percent_of_the_mean_size": 17.4, "mean_absolute_difference_in_changes_between_members_as_percent_of_their_mean_size": 46.4}}}, {"quantity": "the deep state's energy over that on the face, in eV", "methods_and_checks": ["Plane-wave PAW DFT in VASP 6.6.1, with its usual datasets at 450 eV. rev-vdW-DF2 made the structures, from the proposals of the learned potential PET-MAD. RPBE, BEEF-vdW and r²SCAN+rVV10 are single points on those, with all lengths scaled to each one's own lattice. The face is an ideal one, in a small cell with no other defect, and energies are electronic unless they say otherwise. The shallow zone is the first 2 to 3 Å under the face, and the deep one the next as many. The values are for one atom going under, while any others stay on the face. Our check against measurements, mostly quoted ones, had only lone atoms in pure metals, with no halogen and only two on a lattice site. It added the interstitials' zero-point energies. For the deepest H's energy against the enthalpy of solution in the bulk, in 14 cases (H), rev-vdW-DF2 was off by a mean 0.11 eV (24% of their mean size), and by 21% in the changes between them, which met our mark. The first figure is 42% in RPBE, 52% in BEEF-vdW and 23% in r²SCAN+rVV10. For the face's state against the deepest, beside the enthalpy of segregation, in 15 cases (C, S, Si and H), rev-vdW-DF2 was off by a mean 0.29 eV (23% of their mean size), and by 56% in the changes between them, which missed our mark. The first figure is 25% in RPBE, 25% in BEEF-vdW and 30% in r²SCAN+rVV10. Those on a lattice site were off by 0.70 eV (50%) and 0.75 eV (79%), against measurements that we had marked beforehand as weak. For the barriers against measured ones, most of which are of diffusion in the bulk and were set beside the inner hop's, in 15 cases (C, H, N and O), rev-vdW-DF2 was off by a mean 0.24 eV (18% of their mean size), and by 34% in the changes between them, which missed our mark. The first figure is 17% in RPBE, 19% in BEEF-vdW and 19% in r²SCAN+rVV10."], "members": [{"member": "1.5 on each nm²", "rev-vdW-DF2": 0.78, "RPBE": 0.92, "BEEF-vdW": 0.97, "r²SCAN+rVV10": 0.87}, {"member": "4.4 on each nm²", "note": "The shallow and deep states lie at nearly one depth, on either side of the zones' boundary.", "rev-vdW-DF2": 0.56, "RPBE": 0.83, "BEEF-vdW": 0.85, "r²SCAN+rVV10": 0.72}, {"member": "10.2 on each nm²", "note": "The shallow state isn't the lowest that was found. A structure with a further guest on another site lies 0.21 eV lower, in rev-vdW-DF2 on the structures' mesh, and such structures weren't sought for themselves. The top before the shallow state has a minimum on its inner side that lies 0.17 eV under that side's state, so the barrier from there is that much higher.", "rev-vdW-DF2": 0.58, "RPBE": 0.66, "BEEF-vdW": 0.8, "r²SCAN+rVV10": 0.69}], "agreement": {"margin": 0.05, "all methods": {"on_each_member's_sign": {"agree": 3, "disagree": 0}, "on_each_pair's_order": {"agree": 2, "disagree": 0, "too_close_to_tell": 1}}, "RPBE against rev-vdW-DF2": {"on_each_member's_sign": {"agree": 3, "disagree": 0}, "on_each_pair's_order": {"agree": 2, "disagree": 0, "too_close_to_tell": 1}, "mean_difference": 0.163, "mean_absolute_difference_as_percent_of_the_mean_size": 25.5, "mean_absolute_difference_in_changes_between_members_as_percent_of_their_mean_size": 86.4}, "BEEF-vdW against rev-vdW-DF2": {"on_each_member's_sign": {"agree": 3, "disagree": 0}, "on_each_pair's_order": {"agree": 2, "disagree": 0, "too_close_to_tell": 1}, "mean_difference": 0.233, "mean_absolute_difference_as_percent_of_the_mean_size": 36.5, "mean_absolute_difference_in_changes_between_members_as_percent_of_their_mean_size": 45.5}, "r²SCAN+rVV10 against rev-vdW-DF2": {"on_each_member's_sign": {"agree": 3, "disagree": 0}, "on_each_pair's_order": {"agree": 2, "disagree": 0, "too_close_to_tell": 1}, "mean_difference": 0.12, "mean_absolute_difference_as_percent_of_the_mean_size": 18.7, "mean_absolute_difference_in_changes_between_members_as_percent_of_their_mean_size": 31.8}}}, {"quantity": "the barrier from the face to the shallow state, in eV", "methods_and_checks": ["Plane-wave PAW DFT in VASP 6.6.1, with its usual datasets at 450 eV. rev-vdW-DF2 made the structures, from the proposals of the learned potential PET-MAD. RPBE, BEEF-vdW and r²SCAN+rVV10 are single points on those, with all lengths scaled to each one's own lattice. The face is an ideal one, in a small cell with no other defect, and energies are electronic unless they say otherwise. The shallow zone is the first 2 to 3 Å under the face, and the deep one the next as many. The values are for one atom going under, while any others stay on the face. Our check against measurements, mostly quoted ones, had only lone atoms in pure metals, with no halogen and only two on a lattice site. It added the interstitials' zero-point energies. For the deepest H's energy against the enthalpy of solution in the bulk, in 14 cases (H), rev-vdW-DF2 was off by a mean 0.11 eV (24% of their mean size), and by 21% in the changes between them, which met our mark. The first figure is 42% in RPBE, 52% in BEEF-vdW and 23% in r²SCAN+rVV10. For the face's state against the deepest, beside the enthalpy of segregation, in 15 cases (C, S, Si and H), rev-vdW-DF2 was off by a mean 0.29 eV (23% of their mean size), and by 56% in the changes between them, which missed our mark. The first figure is 25% in RPBE, 25% in BEEF-vdW and 30% in r²SCAN+rVV10. Those on a lattice site were off by 0.70 eV (50%) and 0.75 eV (79%), against measurements that we had marked beforehand as weak. For the barriers against measured ones, most of which are of diffusion in the bulk and were set beside the inner hop's, in 15 cases (C, H, N and O), rev-vdW-DF2 was off by a mean 0.24 eV (18% of their mean size), and by 34% in the changes between them, which missed our mark. The first figure is 17% in RPBE, 19% in BEEF-vdW and 19% in r²SCAN+rVV10."], "members": [{"member": "1.5 on each nm²", "rev-vdW-DF2": 1.66, "RPBE": 1.7, "BEEF-vdW": 1.78, "r²SCAN+rVV10": 1.81}, {"member": "4.4 on each nm²", "note": "The shallow and deep states lie at nearly one depth, on either side of the zones' boundary.", "rev-vdW-DF2": 1.37, "RPBE": 1.56, "BEEF-vdW": 1.62, "r²SCAN+rVV10": 1.58}, {"member": "10.2 on each nm²", "note": "The shallow state isn't the lowest that was found. A structure with a further guest on another site lies 0.21 eV lower, in rev-vdW-DF2 on the structures' mesh, and such structures weren't sought for themselves. The top before the shallow state has a minimum on its inner side that lies 0.17 eV under that side's state, so the barrier from there is that much higher.", "rev-vdW-DF2": 0.92, "RPBE": 0.87, "BEEF-vdW": 0.83, "r²SCAN+rVV10": 1.03}], "agreement": {"margin": 0.05, "all methods": {"on_each_member's_sign": {"agree": 3, "disagree": 0}, "on_each_pair's_order": {"agree": 3, "disagree": 0}}, "RPBE against rev-vdW-DF2": {"on_each_member's_sign": {"agree": 3, "disagree": 0}, "on_each_pair's_order": {"agree": 3, "disagree": 0}, "mean_difference": 0.06, "mean_absolute_difference_as_percent_of_the_mean_size": 7.1, "mean_absolute_difference_in_changes_between_members_as_percent_of_their_mean_size": 32.4}, "BEEF-vdW against rev-vdW-DF2": {"on_each_member's_sign": {"agree": 3, "disagree": 0}, "on_each_pair's_order": {"agree": 3, "disagree": 0}, "mean_difference": 0.0933, "mean_absolute_difference_as_percent_of_the_mean_size": 11.6, "mean_absolute_difference_in_changes_between_members_as_percent_of_their_mean_size": 45.9}, "r²SCAN+rVV10 against rev-vdW-DF2": {"on_each_member's_sign": {"agree": 3, "disagree": 0}, "on_each_pair's_order": {"agree": 3, "disagree": 0}, "mean_difference": 0.157, "mean_absolute_difference_as_percent_of_the_mean_size": 11.9, "mean_absolute_difference_in_changes_between_members_as_percent_of_their_mean_size": 13.5}}}]}